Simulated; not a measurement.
{"formula": "Tm2CdS4", "space_group": "Fd-3m", "property": "relaxed structure and ground state", "method": {"name": "B3LYP", "program": "our DFT code", "in_general": "The crystal is relaxed with density functional theory in our DFT code, a plane-wave PAW code, using B3LYP, a hybrid functional that was fitted to molecules, with a fifth of exact exchange, with spin. DFT starts from a learned potential's guess (PET-MAD or PET-OMat) where that lies near the starting structure, and from the starting structure too where the guess goes far. A few collinear magnetic orders are tried wherever a moment survives, and the relaxation keeps the starting symmetry unless such an order lowers it. All this is at 0 K, for perfectly ordered crystals, without zero-point energy, spin–orbit coupling, a Hubbard U or long-range dispersion forces. Here r²SCAN relaxes each crystal first and searches its magnetic orders. B3LYP then relaxes it again on a coarser k-mesh, and its energy is corrected to the usual mesh by the change that r²SCAN shows between the two. In HSE06, where we tested it, that leaves an error of about 2 meV per atom in an insulator, and up to 20 in a metal. Where both functionals give a crystal no moments and a gap of over 0.15 eV, and r²SCAN shows that the coarser mesh displaces its structure, that is corrected in the same way.", "caveats": ["Tm's empty 4f level may really lie below the conduction band, and narrow the gap.", "Holding 4f in the core can leave false steps in formation energy against La and Lu, which keep it in the valence. We haven't measured them in B3LYP. A frozen 4f shell overstates the lanthanides' contraction. In our r²SCAN tests against measured cells, insulators' volumes were typically 2% too large with Pr or Nd and 1 to 2% too small with Dy to Tm, against 0.5% too large with Y, La or Lu.", "Our PAW files hold the 4f electrons of Tm in the core, as those of a trivalent ion, so its 4f moments and levels are left out unless a method treats that shell by name."]}, "notes": ["Tm is calculated as trivalent, with its 4f electrons held in the core, so their moment and levels are left out. Its PAW file is pslibrary's, regenerated by Quantum ESPRESSO 7.5's atomic code with an added f projector that was set by agreement with VASP."], "values": {"volume_Å3_per_atom": 25.49, "density_g_per_cm3": 5.38, "formation_energy_eV_per_atom": -1.974, "band_gap_eV": 2.51, "least_direct_gap_eV": 2.51, "magnetic_order_without_4f_moments": "none"}, "structure": {"origin_choice": 2, "cell": {"a": 11.259}, "sites": [["Tm", "16c", 0, 0, 0], ["Cd", "8b", 0.375, 0.375, 0.375], ["S", "32e", 0.2416, 0.2416, 0.2416]], "relaxed_in": "B3LYP", "starting_structure": "a calculated one from the Materials Project", "before_relaxation": {"space_group": "Fd-3m", "origin_choice": 2, "cell": {"a": 11.115}, "sites": [["Tm", "16c", 0, 0, 0], ["Cd", "8b", 0.375, 0.375, 0.375], ["S", "32e", 0.242, 0.242, 0.242]]}}, "notes_on_the_results": {"notes": ["Relaxed Tm₂CdS₄: space group Fd-3m, 14 atoms in the primitive cell, 25.49 Å³ per atom, 5.38 g/cm³", "Neighbours: Tm has 6 S at 2.72 Å [TmS₆ octahedron, angles 86 to 94°]. Cd has 4 S at 2.60 Å [CdS₄ tetrahedron]. S has 1 Cd at 2.60 Å and 3 Tm at 2.72 Å. The shortest Tm–Tm distance is 3.98 Å.", "Formation energy: −1.974 eV per atom, from hcp Tm (space group P6_3/mmc, with weak ferrimagnetic 5d moments in B3LYP), hcp Cd (space group P6_3/mmc) and orthorhombic S₈ (space group Fddd).", "Holding 4f in the core can leave false steps in formation energy against La and Lu, which keep it in the valence. We haven't measured them in B3LYP. A frozen 4f shell overstates the lanthanides' contraction. In our r²SCAN tests against measured cells, insulators' volumes were typically 2% too large with Pr or Nd and 1 to 2% too small with Dy to Tm, against 0.5% too large with Y, La or Lu. Tm's empty 4f level may really lie below the conduction band, and narrow the gap.", "Magnetism: no moments. Tm's 4f moment is left out, since its 4f electrons are held in the core.", "r²SCAN had relaxed the crystal to 24.51 Å³ per atom.", "Band gap (B3LYP): 2.51 eV, direct, at Γ. On this structure r²SCAN's gap is 1.64 eV, and direct."]}, "run_times": {"this_calculation": ["The learned potential PET-OMat, first guess at the structure, which DFT may not use (14 atoms): 7 s on 4 vCPUs (AMD EPYC).", "Our DFT code, r²SCAN single point, 4 runs (14 atoms): from 6 s (16 k-points) to 10 s (3×3×3 k-mesh, spin-polarised) on 4 vCPUs, summing to 31 s.", "Our DFT code, r²SCAN relaxation (14 atoms, 3×3×3 k-mesh, 5 steps): 10 s on 4 vCPUs (AMD EPYC).", "Our DFT code, B3LYP relaxation (14 atoms, 16 k-points, 5 steps): 68 s on 16 vCPUs (AMD EPYC).", "Our DFT code, r²SCAN single point with band energies, 2 runs (14 atoms, 3×3×3 k-mesh): 6 s (bands at 2 k-points) and 9 s (bands at 20 k-points) on 4 vCPUs (AMD EPYC).", "Our DFT code, B3LYP single point (14 atoms, 3×3×3 k-mesh): 27 s on 16 vCPUs (Intel Xeon).", "Together these used 30 vCPU-minutes."]}}